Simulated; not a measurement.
{"formula": "Sr2Pt2Si", "space_group": "C2/c", "property": "orbital make-up of the electronic states", "method": {"name": "r²SCAN, with Löwdin's projections of the states", "program": "our DFT code", "known_error": "In our tests on 61 crystals, our DFT code and VASP agreed within 0.05 eV on a centre and 1 point on a share nine times in ten, but another choice of orbitals often changes a share by 10 to 60% of itself, and typically moves a centre by 0.1 eV, or by 0.3 for an early metal's d and 0.7 for a metal's p."}, "notes": ["Our DFT code projects the states on free atoms' orbitals, made orthogonal by Löwdin's method, and our own script averages over energy, so counts and shares are approximate.", "A shell's centre is the mean energy of the middle 80% of its filled states, over all its element's atoms, and its marks are the means around their 10% and 90% points. Its count includes its share of the bonds, so a formally empty shell has one too.", "Energies are from the Fermi level, and states are counted down to −12 eV, or −17 for Si 3p. A shell may have gaps between its marks, so its centre is a mean and needn't be a level. Weight in a distant band can pull a mark far out, and the centre too.", "Densities of states are of both spins, and are converged to about 5%, except beside narrow peaks and in dips. Those at the Fermi level are averaged over about 0.1 eV, so beside a steep edge they take in its tail.", "The rest of the states lies in shells that aren't named, such as most elements' outer s, or in no orbital, as between the atoms. Most metals' empty p shells aren't projected on, so their neighbours' counts and shares take in part of that weight.", "The empty d shell of Sr is projected on for the shares, and not for the counts.", "The d shell of Sr is wide enough to take in part of the neighbours' states, so its weight at the Fermi level can be too high.", "These states are calculated without spin–orbit coupling, which would split Pt 5d."], "structure": {"cell": {"a": 9.819, "b": 5.995, "c": 7.976, "beta": 100.89}, "sites": [["Sr", "8f", 0.1539, 0.1202, 0.152], ["Pt", "8f", 0.1209, 0.3708, 0.5051], ["Si", "4e", 0, 0.5825, 0.25]], "relaxed_in": "r²SCAN", "starting_structure": "a calculated one from the Alexandria database"}, "values": {"filled_shells": {"Pt 5d": {"electrons_per_atom": 9.2, "centre_eV": -3.62, "lower_mark_eV": -5.2, "upper_mark_eV": -2.2}, "Si 3p": {"electrons_per_atom": 3.3, "centre_eV": -3.37, "lower_mark_eV": -6.0, "upper_mark_eV": -0.6}}, "states_at_the_fermi_level_per_eV_per_atom": 0.4, "mean_states_per_eV_per_atom_in_ranges_from_the_fermi_level": {"−1.5 to 0 eV": 0.37, "−0.3 to 0 eV": 0.36, "0 to 0.3 eV": 0.41, "0 to 1.5 eV": 0.56}, "shares_at_the_fermi_level_percent": {"Sr 4d": 34, "Si 3p": 27, "Pt 5d": 19, "the rest": 20}, "states_at_the_fermi_level_per_eV_per_atom_of_its_element": {"Sr 4d": 0.34, "Pt 5d": 0.19, "Si 3p": 0.54}}, "ground_state": {"method": "r²SCAN", "program": "our DFT code", "energy_above_hull_meV_per_atom": 62, "magnetic_order": "none"}, "notes_on_the_results": {"notes": ["Within 1.5 eV of the Fermi level the density of states, per eV and atom and averaged over about 0.1 eV, is highest (0.90) at +1.40 eV. Within 1.5 eV of the Fermi level it is lowest (0.18) at −0.70 eV."]}, "run_times": {"this_property": ["Our DFT code, r²SCAN single point with density of states, 2 runs (10 atoms, 245 k-points, 1,521-point k-mesh for the density of states): 34 to 60 s each on 16 vCPUs (AMD EPYC).", "Of these, the runs added for the analysis of the shells (methods run: r²SCAN) used 16 vCPU-minutes.", "Of these, the runs added for the analysis of the Fermi level (methods run: r²SCAN) used 9.1 vCPU-minutes.", "A calculation may also rest on runs that weren't added for it."]}}